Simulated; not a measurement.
{"formula": "BaSrCu", "space_group": "Pm", "property": "plasma frequency and Fermi velocity", "method": {"name": "r²SCAN+rVV10", "program": "The DFT code and BoltzTraP2 26.3.1", "known_error": "In our tests on 28 metals, its plasma frequencies missed the measured ones by 13% in the median and were mostly too high, most of all in the magnets Fe and FeSn, at 1.7 and 2.6 times the measured."}, "notes": ["BoltzTraP2 interpolated the bands from 588 irreducible k-points. The sums over the Fermi surface are at 300 K, without spin–orbit coupling. The plasma frequency is Drude's, unscreened. All electrons are taken to have one mean free path λ, which isn't calculated. Correlations that make electrons heavier are left out.", "These are the figures of the magnetic order that is given, and can change much with that order."], "caution": "The crystal's structure or ground state is in some doubt; see the notes after the results.", "values": {"plasma_frequency_eV": 1.72, "rms_fermi_velocity_1e5_m_per_s": 2.97, "resistivity_times_mean_free_path_1e-16_ohm_m2": 54.3, "lowest_plasma_frequency_eV": 1.56, "highest_plasma_frequency_eV": 1.79, "resistivity_times_mean_free_path_along_best_axis_1e-16_ohm_m2": 49.1, "resistivity_times_mean_free_path_along_worst_axis_1e-16_ohm_m2": 65.0, "spin_polarisation_of_current_percent": 20}, "structure": {"cell": {"a": 7.678, "b": 4.35, "c": 8.18, "beta": 109.1}, "sites": [["Ba", "1a", 0, 0, 0], ["Ba", "1a", 0.1584, 0, 0.5252], ["Sr", "1b", 0.503, 0.5, 0.0247], ["Sr", "1b", 0.6521, 0.5, 0.5366], ["Cu", "1a", 0.407, 0, 0.2728], ["Cu", "1b", 0.2685, 0.5, 0.2689]], "relaxed_in": "r²SCAN+rVV10", "starting_structure": "a calculated one from the Alexandria database"}, "ground_state": {"method": "r²SCAN+rVV10", "program": "dft", "energy_above_hull_meV_per_atom": 63, "magnetic_order": "ferromagnetic", "kind_of_order_is_decided_in_this_method": false}, "notes_on_the_results": {"notes": ["The plasma frequency is 1.56 eV at 2° from a and 1.79 across that direction, with a root mean square of 1.72.", "The resistivity times λ is 49.1 × 10⁻¹⁶ Ω m² at 14° from the normal to the ab plane, 51.1 along b and 65.0 at 14° from a, with a harmonic mean of 54.3.", "The mean plasma frequency is 1.33 eV for the majority spin and 1.09 eV for the minority spin, which add in squares. In these sums the two spins have 0.30 and 0.25 states per eV and atom, with root-mean-square velocities of 3.10 and 2.81 × 10⁵ m/s. With one relaxation time, the current's spin polarisation is 20%, in favour of the majority spin.", "The remaining notes are on the crystal's structure and ground state.", "The magnetic order is undecided, since no order with opposed spins was tried. DFT often gives a metal weak moments that the real one lacks, so this one's may not be real."]}, "run_times": {"this_property": ["r²SCAN+rVV10 single point with band energies, 5 runs (6 atoms, 360 k-points, spin-polarised): from 64 s (bands at 225 k-points) to 2.1 min (bands at 88 k-points) on 16 vCPUs (AMD EPYC), summing to 8.5 min.", "BoltzTraP2, band interpolation and Boltzmann transport, 3 runs (6 atoms): from 3 s (10 bands, 88 irreducible k-points) to 5 s (10 bands, 588 irreducible k-points) on 4 vCPUs (AMD EPYC), summing to 11 s.", "Together these used 2.3 vCPU-hours."]}}